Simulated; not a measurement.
{"formula": "PuPt", "space_group": "Cmcm", "property": "magnetic ground state among collinear orders", "method": {"name": "r²SCAN", "program": "dft", "known_error": "On compounds of Ce, Yb and the actinides in our tests, it told rightly whether a magnet has a net moment or is an antiferromagnet in 29 of 41, and gave moments to 30 of 43 that have no magnetic order."}, "notes": ["The moments are spins alone, and a site's is that within a sphere whose radius is about 0.4 of its atom's shortest bond.", "The values with spin–orbit coupling rest on a further run, with no atom moved and the spins started along c. All the others leave it out.", "A partly filled 5f shell has several states in r²SCAN, and a calculation can end in one that is up to 0.1 eV per atom above the lowest, with another gap and another ranking of the magnetic orders. In our tests, r²SCAN's volumes for metals with moments on plutonium ran from 6% too small to 10% too large.", "The moments on plutonium are the spins alone, without the orbital moment, which opposes the spin and is usually as large or larger. The real moments on plutonium, and their order, may be quite different, and in many such metals they vanish. With five 5f electrons plutonium's real moment is about 1 μB at most, and with six it is zero, so a larger spin here doesn't mean a larger real moment.", "DFT can miss strong correlation in the 5f bands of plutonium, so the real states at the Fermi level may be quite different.", "r²SCAN can give a metal moments that are too large, or that the real one lacks, and can choose the wrong order."], "caution": "Some of these results are doubtful; see the notes after them.", "structure": {"cell": {"a": 3.883, "b": 10.869, "c": 4.392}, "sites": [["Pu", "4c", 0, 0.1375, 0.25], ["Pt", "4c", 0, 0.4102, 0.25]], "relaxed_in": "r²SCAN", "starting_structure": "a calculated one from the Materials Project"}, "values": {"magnetic_order": "antiferromagnetic", "kind_of_order_is_decided_in_this_method": false, "net_moment_μB_per_formula_unit": 0.0, "site_moments_μB": {"Pu": [4.89, -4.89], "Pt": [0.05, -0.05]}, "with_spin_orbit": {"sizes_of_spin_moments_μB": {"Pu": 4.67}}, "without_it_on_the_same_k_points": {"sizes_of_spin_moments_μB": {"Pu": 4.89}}, "list_of_orders": [{"order": "the ground state's order (spins opposed in none of the Pu–Pu pairs at 3.73 Å, all at 3.81 Å and none at 3.87 Å)", "energy_meV_per_magnetic_atom": -5.0}, {"order": "parallel spins", "energy_meV_per_magnetic_atom": 0}, {"order": "spins opposed in half of the Pu–Pu pairs at 3.73 Å, half at 3.81 Å and all at 3.87 Å", "energy_meV_per_magnetic_atom": 10.2}, {"order": "spins opposed in all of the Pu–Pu pairs at 3.73 Å, half at 3.81 Å and all at 3.87 Å", "energy_meV_per_magnetic_atom": 18.3}]}, "measured": ["Measured: saturation moment per atom 0.1 μB (CrB type, approximate, magnetization)."], "ground_state": {"method": "r²SCAN", "program": "dft", "energy_above_hull_meV_per_atom": 0}, "notes_on_the_results": {"notes": ["By their coarse meshes of k-points, the list's energies can be several meV off.", "The magnetic order is undecided, since the lowest states are too close to rank with confidence. One of them has a net moment of 5.4 μB per formula unit, and the values are for another. Spins are parallel out to 3.71 Å, and opposed in all of the Pu–Pu pairs at 3.82 Å and in none at 3.88 Å. The spins form alternating (100) layers, 1.9 Å apart.", "This is the lowest state found from ten collinear starts. The list's distances and energies, per Pu, are from rougher runs with fewer k-points, on the structure relaxed from parallel spins. With the two compared states relaxed and with the full k-points, this state lies 3.6 meV per Pu below parallel spins. The list leaves out further states, from +19.7 up.", "Spin–orbit coupling takes the ground state's density of states at the Fermi level from 0.85 to 1.10 per eV per atom. So large a change may come from a sharp peak, and is then unreliable."]}}